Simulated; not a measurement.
{"formula": "La3MnGa3", "space_group": "C2/m", "property": "magnetic moments under pressure", "method": {"name": "r²SCAN, from cells of slightly less and more volume with the shape and atoms relaxed, at 0 K", "program": "dft", "known_error": "In our tests of r²SCAN on three strongly magnetic metals, the net moment's fall with pressure was within 12% of the measured one in two of them, but three times too small in YFe₂, and in 29 crystals whose d ln m/d ln V was 1 or more, another meta-GGA found no magnetic order in half, and typically differed by a factor of two in the rest."}, "notes": ["The remaining notes are on the crystal's structure and ground state.", "r²SCAN can give a metal moments that are too large, or that the real one lacks, and can choose the wrong order."], "caution": "The crystal's structure or ground state is in some doubt; see the notes after the results.", "values": {"log_moment_slope_with_log_volume": 0.44, "hydrostatic_bulk_modulus_GPa": 50.8}, "structure": {"cell": {"a": 11.33, "b": 4.593, "c": 14.919, "beta": 111.18}, "sites": [["La", "4i", 0.0301, 0, 0.3796], ["La", "4i", 0.0969, 0, 0.9182], ["La", "4i", 0.2546, 0, 0.2269], ["Mn", "4i", 0.2552, 0, 0.5896], ["Ga", "4i", 0.3728, 0, 0.459], ["Ga", "4i", 0.3928, 0, 0.9261], ["Ga", "4i", 0.4404, 0, 0.7648]], "relaxed_in": "r²SCAN", "starting_structure": "a guess, made by putting other elements into a known structure and scaling its cell"}, "ground_state": {"method": "r²SCAN", "program": "dft", "energy_above_hull_meV_per_atom": 19, "magnetic_order": "antiferromagnetic"}, "notes_on_the_results": {"notes": ["With 2% less and more volume (steps of 0.02 in ln V), and the shape and atoms relaxed, in the same magnetic order, the pressure changes by +1.05 and −0.98 GPa, which is a bulk modulus of 50.8 GPa. Each 1% of volume changes a by 0.39%, b by 0.25% and c by 0.34%, and the angles too.", "The integral of the spin density's size, which is 0.79 μB per atom, changes by −0.94% when squeezed and by +0.81% when stretched, so d ln m/d ln V is 0.44.", "The remaining notes are on the crystal's structure and ground state.", "The crystal's relaxation moved far from the starting structure.", "Against the structure on which the magnetic orders were first compared, the lowest one's relaxation strains the crystal by up to 1.6% and shifts atoms by up to 0.09 Å."]}, "run_times": {"this_property": ["r²SCAN relaxation in a fixed cell, 9 runs (28 atoms, 150 k-points, spin-polarised): from 62 s (1 step) to 7.6 min (4 steps) on 16 vCPUs, summing to 40 min."]}}